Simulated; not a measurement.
{"formula": "Ac2InSbO7", "space_group": "Imma", "property": "refractive index and optical absorption", "method": {"name": "r²SCAN by independent particles, moved to HSE06's gap, without excitons, local fields, phonons or spin–orbit coupling", "program": "dft", "known_error": "In our tests on 54 crystals with direct gaps over 1.2 eV, it missed the refractive index measured below the gap by 3% on average, while Abbe numbers were about a quarter too high, and absorption near the edge was often only half the measured."}, "notes": ["If p, d or f levels of Sb form a band edge, spin–orbit coupling mixes them, which can brighten a weak or forbidden transition, though not one that parity forbids, and can shrink the spread between polarisations.", "The onsets share the error of HSE06's gap. In our tests on 31 oxides and halides of Zn, Cd, Ga, In, Ge, Sn or Sb, HSE06's gap was nearly always narrower than the measured one, by 0.55 eV on average.", "The remaining notes are on the crystal's structure and ground state.", "The gap in r²SCAN is typically 20 to 30% too narrow, by our tests."], "structure": {"cell": {"a": 7.692, "b": 7.804, "c": 10.987}, "sites": [["In", "4c", 0.25, 0.25, 0.25], ["Ac", "4a", 0, 0, 0], ["Ac", "4d", 0.25, 0.25, 0.75], ["Sb", "4b", 0, 0, 0.5], ["O", "4e", 0, 0.25, 0.1607], ["O", "4e", 0, 0.25, 0.5622], ["O", "4e", 0, 0.25, 0.8741], ["O", "16j", 0.1896, 0.0346, 0.3783]], "relaxed_in": "r²SCAN", "starting_structure": "a guess, made by putting other elements into another crystal's structure, and relaxing or resizing it with learned potentials"}, "values": {"refractive_index_at_long_wavelengths": 1.97, "electronic_permittivity": 3.89, "refractive_index_at_589_nm": 2.01, "refractive_index_at_589_nm_by_polarisation": {"along a": 2.02, "along b": 2.01, "along c": 2.01}, "birefringence_at_long_wavelengths": 0.006, "birefringence_at_589_nm": 0.006, "abbe_number": 34, "onset_of_direct_absorption_at_1_per_μm_eV": 3.92, "onset_above_band_gap_eV": 0.51, "onset_of_direct_absorption_at_10_per_μm_eV": 4.94, "direct_absorption_at_589_nm_per_μm": 0, "efficiency_of_an_ideal_solar_cell_0.5_μm_thick_by_direct_absorption_percent": 0.2}, "ground_state": {"method": "r²SCAN", "program": "dft", "energy_above_hull_meV_per_atom": 0, "magnetic_order": "none"}, "notes_on_the_results": {"notes": ["Every transition is moved up by 0.85 eV, which makes the least direct gap 3.41 eV, as in HSE06. That is also its band gap.", "The transition across r²SCAN's least direct gap, at Γ, is forbidden or nearly so: its Kane energy 2|p|²/m is under 0.01 eV. The first transition at that point whose mean Kane energy is 1 eV or more lies 1.22 eV higher.", "Direct absorption that is under 1 per μm, but can still matter in a thick piece, begins at the least direct gap of 3.41 eV.", "Some polarisation reaches 1 per μm at 3.73 eV, and at 4.10 eV all of them do, a spread of 0.36 eV. By axis, it is first reached at 4.10 eV along a, 3.73 eV along b and 3.93 eV along c.", "Up to 10 eV, the mean ε₂, smoothed by 0.1 eV, has a peak of 4.5 at 8.6 eV."]}, "run_times": {"this_property": ["HSE06 single point with band energies (22 atoms, 3×3×3 k-mesh, bands at 6 k-points): 37 s on 32 vCPUs (Intel Xeon).", "r²SCAN single point with independent-particle optics, 2 runs (22 atoms, 72 k-points): 42 s (1 k-point for the optics, 84 empty bands) and 21 min (118 empty bands, k·p interpolation between the k-points) on 4 vCPUs (Intel Xeon).", "Together these used 1.8 vCPU-hours."]}}